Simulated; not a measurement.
{"formula": "CsCrP2S7", "space_group": "C2", "property": "infrared spectrum", "method": {"name": "r²SCAN, from the harmonic vibrations at Γ and the Born charges, with those charges from Berry phases, and with the electronic permittivity in HSE06", "program": "dft", "known_error": "In our tests of r²SCAN on 200 measured infrared and Raman lines of 41 crystals, half of the frequencies were within 1.6% and nine in ten within 7%, soft ones worst, but no intensity was compared with a measurement; none of those tests was on a magnet."}, "notes": ["In our tests HSE06's electronic permittivity was 5% below the measured one in MnO, and 7 to 25% below PBEsol+U's in four oxides.", "By symmetry, the optical modes are 14A + 16B, seen in both Raman and infrared spectra.", "Only a few kinds of bond are examined in naming a mode's motion, so it may also stretch others.", "The lines are at their harmonic, transverse frequencies. Stability away from Γ wasn't calculated. Intensities are areas, averaged over directions and for a mole of the formula as it's written. A relative one has the largest as 100. Brackets give the direction of the field that is absorbed. Only the main shares of the kinetic energy are given.", "The remaining notes are on the crystal's structure and ground state.", "r²SCAN can choose the wrong magnetic order, or give one to a crystal that really has none."], "caution": "The crystal's structure or ground state is in some doubt; see the notes after the results.", "values": {"infrared_active_lines": 30, "strongest_line_cm-1": 590, "its_intensity_km_per_mol": 844, "total_intensity_km_per_mol": 3827, "highest_polar_longitudinal_frequency_cm-1": 622, "lines": [{"frequency_cm-1": 29, "symmetry": "A (∥ b)", "relative_intensity": 2, "raman_active": true, "kinetic_energy": "Cs 71%, S 19%"}, {"frequency_cm-1": 29, "symmetry": "B (⊥ b)", "relative_intensity": 2, "raman_active": true, "kinetic_energy": "S 54%, Cs 40%"}, {"frequency_cm-1": 61, "symmetry": "B (⊥ b)", "relative_intensity": 2, "raman_active": true, "kinetic_energy": "Cs 71%, S 18%"}, {"frequency_cm-1": 97, "symmetry": "B (⊥ b)", "relative_intensity": 2, "raman_active": true, "kinetic_energy": "S 70%, Cs 26%"}, {"frequency_cm-1": 104, "symmetry": "A (∥ b)", "relative_intensity": 0, "raman_active": true, "kinetic_energy": "S 90%", "motion": "bends P₂S₇ groups"}, {"frequency_cm-1": 107, "symmetry": "B (⊥ b)", "relative_intensity": 0, "raman_active": true, "kinetic_energy": "S 82%", "motion": "turns P₂S₇ groups"}, {"frequency_cm-1": 122, "symmetry": "A (∥ b)", "relative_intensity": 0, "raman_active": true, "kinetic_energy": "S 88%", "motion": "bends P₂S₇ groups"}, {"frequency_cm-1": 152, "symmetry": "B (⊥ b)", "relative_intensity": 0, "raman_active": true, "kinetic_energy": "S 79%", "motion": "bends P₂S₇ groups"}, {"frequency_cm-1": 157, "symmetry": "A (∥ b)", "relative_intensity": 0, "raman_active": true, "kinetic_energy": "S 83%", "motion": "bends P₂S₇ groups"}, {"frequency_cm-1": 158, "symmetry": "B (⊥ b)", "relative_intensity": 0, "raman_active": true, "kinetic_energy": "S 74%, Cr 20%", "motion": "bends P₂S₇ groups"}, {"frequency_cm-1": 187, "symmetry": "A (∥ b)", "relative_intensity": 3, "raman_active": true, "kinetic_energy": "S 67%, P 17%, Cr 17%", "motion": "bends P₂S₇ groups"}, {"frequency_cm-1": 205, "symmetry": "A (∥ b)", "relative_intensity": 0, "raman_active": true, "kinetic_energy": "S 83%", "motion": "bends P₂S₇ groups"}, {"frequency_cm-1": 207, "symmetry": "B (⊥ b)", "relative_intensity": 3, "raman_active": true, "kinetic_energy": "S 61%, Cr 23%, P 17%", "motion": "bends P₂S₇ groups"}, {"frequency_cm-1": 211, "symmetry": "B (⊥ b)", "relative_intensity": 0, "raman_active": true, "kinetic_energy": "S 88%", "motion": "bends P₂S₇ groups"}, {"frequency_cm-1": 235, "symmetry": "A (∥ b)", "relative_intensity": 0, "raman_active": true, "kinetic_energy": "S 94%", "motion": "bends P₂S₇ groups"}, {"frequency_cm-1": 248, "symmetry": "B (⊥ b)", "relative_intensity": 5, "raman_active": true, "kinetic_energy": "S 70%, P 22%", "motion": "bends P₂S₇ groups"}, {"frequency_cm-1": 262, "symmetry": "B (⊥ b)", "relative_intensity": 4, "raman_active": true, "kinetic_energy": "S 76%", "motion": "bends P₂S₇ groups"}, {"frequency_cm-1": 268, "symmetry": "A (∥ b)", "relative_intensity": 27, "raman_active": true, "kinetic_energy": "S 53%, Cr 41%", "motion": "stretches Cr–S"}, {"frequency_cm-1": 289, "symmetry": "B (⊥ b)", "relative_intensity": 77, "raman_active": true, "kinetic_energy": "Cr 53%, S 44%", "motion": "stretches Cr–S"}, {"frequency_cm-1": 306, "symmetry": "A (∥ b)", "relative_intensity": 12, "raman_active": true, "kinetic_energy": "S 79%, P 19%", "motion": "bends P₂S₇ groups"}, {"frequency_cm-1": 309, "symmetry": "A (∥ b)", "relative_intensity": 1, "raman_active": true, "kinetic_energy": "S 87%", "motion": "bends P₂S₇ groups"}, {"frequency_cm-1": 331, "symmetry": "B (⊥ b)", "relative_intensity": 7, "raman_active": true, "kinetic_energy": "S 64%, Cr 36%", "motion": "stretches Cr–S"}, {"frequency_cm-1": 391, "symmetry": "B (⊥ b)", "relative_intensity": 44, "raman_active": true, "kinetic_energy": "S 75%, P 22%", "motion": "stretches P–S antisymmetrically"}, {"frequency_cm-1": 397, "symmetry": "A (∥ b)", "relative_intensity": 0, "raman_active": true, "kinetic_energy": "S 90%", "motion": "stretches P–S symmetrically"}, {"frequency_cm-1": 458, "symmetry": "B (⊥ b)", "relative_intensity": 36, "raman_active": true, "kinetic_energy": "S 73%, P 27%", "motion": "stretches P–S"}, {"frequency_cm-1": 527, "symmetry": "A (∥ b)", "relative_intensity": 11, "raman_active": true, "kinetic_energy": "P 54%, S 46%", "motion": "stretches P–S symmetrically"}, {"frequency_cm-1": 577, "symmetry": "A (∥ b)", "relative_intensity": 18, "raman_active": true, "kinetic_energy": "P 61%, S 38%", "motion": "stretches P–S antisymmetrically"}, {"frequency_cm-1": 579, "symmetry": "B (⊥ b)", "relative_intensity": 34, "raman_active": true, "kinetic_energy": "P 60%, S 39%", "motion": "stretches P–S antisymmetrically"}, {"frequency_cm-1": 590, "symmetry": "A (∥ b)", "relative_intensity": 100, "raman_active": true, "kinetic_energy": "P 63%, S 37%", "motion": "stretches P–S antisymmetrically"}, {"frequency_cm-1": 596, "symmetry": "B (⊥ b)", "relative_intensity": 62, "raman_active": true, "kinetic_energy": "P 60%, S 38%", "motion": "stretches P–S antisymmetrically"}]}, "structure": {"cell": {"a": 8.635, "b": 9.656, "c": 6.95, "beta": 96.97}, "sites": [["Cs", "2a", 0, 0, 0], ["Cr", "2b", 0, 0.589, 0.5], ["P", "4c", 0.2007, 0.2411, 0.5715], ["S", "2b", 0, 0.1116, 0.5], ["S", "4c", 0.1419, 0.4149, 0.706], ["S", "4c", 0.1621, 0.618, 0.2425], ["S", "4c", 0.1805, 0.7591, 0.6606]], "relaxed_in": "r²SCAN", "starting_structure": "a measured one from the Crystallography Open Database"}, "ground_state": {"method": "r²SCAN", "program": "dft", "energy_above_hull_meV_per_atom": 0, "magnetic_order": "antiferromagnetic"}, "notes_on_the_results": {"notes": ["The Born charges, as means over directions and each element's atoms, are 1.43 for Cs, 2.10 for Cr, 2.80 for P and −1.30 for S. A line's dipole needn't follow from the mean Born charges, since their principal values run from 1.17 to 1.78 for Cs, from 0.80 to 2.93 for Cr, from 0.96 to 4.56 for P and from −2.80 to −0.43 for S.", "The remaining notes are on the crystal's structure and ground state.", "Without a U, the gap in r²SCAN of a compound with moments on an open d shell can be several times too narrow."]}, "run_times": {"this_property": ["r²SCAN finite-difference Γ-point phonons with their ground state (22 atoms, 36 k-points, spin-polarised): 9.5 min on 16 vCPUs (Intel Xeon).", "r²SCAN single point with Berry-phase polarisation, 34 runs (22 atoms, 60 k-points, spin-polarised): 25 to 91 s each on 16 vCPUs, summing to 32 min.", "HSE06 single point (22 atoms, 12 k-points, spin-polarised): 60 s on 16 vCPUs (Intel Xeon).", "HSE06 DFPT permittivity and Born charges with their ground state (22 atoms, 12 k-points, further k-points of its own for the field's response, spin-polarised): 11 min on 32 vCPUs (Intel Xeon).", "Together these used 17 vCPU-hours."]}}